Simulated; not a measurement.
{"formula": "Na3Cr3SiSe8", "space_group": "R-3m", "property": "relaxed structure and formation energy", "method": {"name": "r²SCAN", "program": "dft", "known_error": "On compounds other than oxides and halides in our tests, it missed measured formation enthalpies by 0.06 eV per atom and volumes by 1.6% on average. Its competing phases and elements may have used any of our builds. Put on one zero, their energies agreed within 0.13 meV per atom in nine of ten, but about one magnetic run in fifty ended in another state."}, "notes": ["A learned potential took the relaxation's first steps, and DFT finished it. No distortion of lower symmetry was looked for, except any that an order of spins or orbitals brings, so the crystal may be unstable against one.", "The hull is built from a list of measured and predicted phases of these elements, in the same method. Most of those were relaxed by a learned potential and then loosely by DFT, which in a few left the potential's cell as it was.", "In our tests the cohesive energies of 22 transition metals missed by 0.4 eV per atom on average, and a compound carries its elements' errors in proportion.", "A label such as Se1 counts that element's sites, in the structure's order.", "Our list of phases has no other structure of this formula, so none was compared.", "Its gap is called direct or indirect in the zone of the magnetic cell, which is twice as large as the crystal's primitive cell and folds its bands.", "r²SCAN can choose the wrong magnetic order, or give one to a crystal that really has none."], "caution": "Some of these results are doubtful; see the notes after them.", "structure": {"cell": {"a": 7.36, "c": 20.841}, "sites": [["Na", "9d", 0.5, 0, 0.5], ["Cr", "9e", 0.5, 0, 0], ["Si", "3a", 0, 0, 0], ["Se", "6c", 0, 0, 0.2659], ["Se", "18h", 0.1628, 0.8372, 0.0659]], "relaxed_in": "r²SCAN", "before_relaxation": {"source": "a calculated one from the Alexandria database", "space_group": "R-3m", "cell": {"a": 7.403, "c": 21.066}, "sites": [["Na", "9d", 0.5, 0, 0.5], ["Cr", "9e", 0.5, 0, 0], ["Si", "3a", 0, 0, 0], ["Se", "6c", 0, 0, 0.2672], ["Se", "18h", 0.1635, 0.8365, 0.0651]]}}, "values": {"formation_energy_eV_per_atom": -0.971, "energy_above_hull_meV_per_atom": 19, "cohesive_energy_eV_per_atom": 3.54, "band_gap_eV": 0.92, "gap_is_direct": true, "least_direct_gap_eV": 0.92, "density_g_per_cm3": 4.51, "volume_Å3_per_atom": 21.73, "magnetic_order": "antiferromagnetic", "kind_of_order_is_decided_in_this_method": true, "net_moment_μB_per_formula_unit": 0.0, "dimensions_of_bonding": 3, "is_polar": false, "nearest_neighbours_Å": {"Si–Se": 2.49, "Cr–Se": 2.55, "Na–Se": 2.97}, "neighbours": {"Na": "6 Se at 2.97 Å [NaSe₆ octahedron, angles 74 to 106°]", "Cr": "6 Se at 2.55 Å [CrSe₆ octahedron, angles 85 to 95°]", "Si": "6 Se at 2.49 Å [SiSe₆ octahedron]", "Se1": "3 Cr at 2.55 Å and 3 Na at 2.97 Å", "Se2": "1 Si at 2.49 Å, 2 Cr at 2.55 Å and 2 Na at 2.97 Å"}, "shortest_distances_of_other_pairs_Å": {"Na–Na": 3.68, "Cr–Cr": 3.68, "Cr–Si": 3.68}, "lowest_mixture_of_other_formulas": [{"formula": "NaCrSe2", "space_group": "R-3m", "share_of_atoms": 0.8, "formation_energy_eV_per_atom": -1.105, "structure_is_from": "the Materials Project"}, {"formula": "SiSe2", "space_group": "P2_1/c", "share_of_atoms": 0.2, "formation_energy_eV_per_atom": -0.526, "structure_is_by_analogy": true}], "energy_above_that_mixture_meV_per_atom": 19}, "notes_on_the_results": {"notes": ["Through its 6 Se, Na shares edges with 4 Na, 4 Cr and 2 Si, and corners with 6 Cr. Through its 6 Se, Cr shares edges with 4 Na, 4 Cr and 2 Si, and corners with 6 Na. Through its 6 Se, Si shares edges with 6 Na and 6 Cr.", "The formation energy is relative to bcc Na, antiferromagnetic bcc Cr, diamond Si and trigonal Se.", "The SiSe₂ in the mixture lies 9 meV per atom below a measured form, which is in space group Ibam (COD 2107125).", "In its magnetic order, a distortion strains the crystal by up to 0.2% and shifts atoms by up to 0.02 Å, which is averaged out in the structure that is given.", "Without a U, the gap in r²SCAN of a compound with moments on an open d shell can be several times too narrow."]}, "run_times": {"relaxation_and_ground_state": ["The learned potential PET-OMat, first guess at the structure, which DFT may not use (15 atoms): 5 s on 4 vCPUs (AMD EPYC).", "r²SCAN single point, 4 runs (15 atoms): from 13 s (4×4×4 k-mesh, light settings) to 39 s (5×5×5 k-mesh, spin-polarised) on 4 vCPUs (Intel Xeon), summing to 1.7 min.", "r²SCAN single point, 8 runs (spin-polarised): from 9 s (15 atoms, 4×4×4 k-mesh, light settings) to 54 s (30 atoms, 64 k-points) on 16 vCPUs (Intel Xeon), summing to 2.7 min.", "r²SCAN relaxation, 2 runs (spin-polarised, 4 steps): 15 s (15 atoms, 4×4×4 k-mesh) and 73 s (30 atoms, 36 k-points) on 16 vCPUs (Intel Xeon).", "r²SCAN single point with band energies, 2 runs (30 atoms, 64 k-points, spin-polarised): 57 s (bands at 5 k-points) and 3.8 min (bands at 91 k-points) on 16 vCPUs (Intel Xeon).", "Together these used 2.5 vCPU-hours."]}}